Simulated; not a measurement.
{"formula": "NaNi(SO4)F", "space_group": "C2/c", "property": "infrared spectrum", "method": {"name": "r²SCAN+U (U = 2.4 eV on Ni), from the harmonic vibrations at Γ and the Born charges, with those charges from Berry phases, and with the electronic permittivity in HSE06", "program": "dft", "known_error": "In our tests of r²SCAN on 200 measured infrared and Raman lines of 41 crystals, half of the frequencies were within 1.6% and nine in ten within 7%, soft ones worst, but no intensity was compared with a measurement; none of those tests was on a magnet."}, "notes": ["In our tests HSE06's electronic permittivity was 5% below the measured one in MnO, and 7 to 25% below PBEsol+U's in four oxides.", "By symmetry, the optical modes are 9Ag + 12Bg, seen in Raman spectra alone; and 11Au + 13Bu, seen in infrared spectra alone.", "Only a few kinds of bond are examined in naming a mode's motion, so it may also stretch others.", "The lines are at their harmonic, transverse frequencies. Stability away from Γ wasn't calculated. Intensities are areas, averaged over directions and for a mole of the formula as it's written. A relative one has the largest as 100, and is null where symmetry forbids the line. Brackets give the direction of the field that is absorbed. Only the main shares of the kinetic energy are given.", "The remaining notes are on the crystal's structure and ground state.", "In our tests on oxides of divalent Mn or Ni, the gap in r²SCAN with a U was mostly too narrow, by up to 1.8 eV.", "r²SCAN+U can choose the wrong magnetic order, or give one to a crystal that really has none."], "caution": "Some of these results are doubtful; see the notes after them.", "structure": {"cell": {"a": 6.593, "b": 8.536, "c": 7.094, "beta": 114.74}, "sites": [["Na", "4e", 0, 0.3365, 0.25], ["Ni", "4a", 0, 0, 0], ["S", "4e", 0, 0.6824, 0.25], ["O", "8f", 0.1068, 0.2186, 0.6447], ["O", "8f", 0.1682, 0.4206, 0.906], ["F", "4e", 0, 0.0864, 0.25]], "relaxed_in": "r²SCAN+U (U = 2.4 eV on Ni)", "starting_structure": "a calculated one from the Materials Cloud three-dimensional crystals database, as copied in the data set Massive Atomic Diversity"}, "values": {"infrared_active_lines": 24, "strongest_line_cm-1": 1096, "its_intensity_km_per_mol": 1000, "total_intensity_km_per_mol": 3941, "highest_polar_longitudinal_frequency_cm-1": 1198, "lines": [{"frequency_cm-1": 17, "symmetry": "Bu (⊥ b)", "relative_intensity": 7, "raman_active": false, "kinetic_energy": "Na 86%"}, {"frequency_cm-1": 36, "symmetry": "Bg", "relative_intensity": null, "raman_active": true, "kinetic_energy": "Na 84%"}, {"frequency_cm-1": 101, "symmetry": "Bg", "relative_intensity": null, "raman_active": true, "kinetic_energy": "F 41%, O 32%, S 15%"}, {"frequency_cm-1": 125, "symmetry": "Au (∥ b)", "relative_intensity": 0, "raman_active": false, "kinetic_energy": "O 50%, Ni 45%"}, {"frequency_cm-1": 136, "symmetry": "Ag", "relative_intensity": null, "raman_active": true, "kinetic_energy": "O 60%, S 22%", "motion": "shifts SO₄ groups"}, {"frequency_cm-1": 138, "symmetry": "Bg", "relative_intensity": null, "raman_active": true, "kinetic_energy": "O 82%", "motion": "turns SO₄ groups"}, {"frequency_cm-1": 139, "symmetry": "Bu (⊥ b)", "relative_intensity": 0, "raman_active": false, "kinetic_energy": "Ni 46%, O 31%, Na 20%"}, {"frequency_cm-1": 169, "symmetry": "Bg", "relative_intensity": null, "raman_active": true, "kinetic_energy": "Na 70%, O 27%"}, {"frequency_cm-1": 173, "symmetry": "Bu (⊥ b)", "relative_intensity": 6, "raman_active": false, "kinetic_energy": "Na 35%, F 30%, Ni 18%"}, {"frequency_cm-1": 182, "symmetry": "Bu (⊥ b)", "relative_intensity": 6, "raman_active": false, "kinetic_energy": "Ni 34%, O 28%, Na 17%"}, {"frequency_cm-1": 205, "symmetry": "Bu (⊥ b)", "relative_intensity": 2, "raman_active": false, "kinetic_energy": "O 67%, Ni 30%", "motion": "turns SO₄ groups"}, {"frequency_cm-1": 205, "symmetry": "Bg", "relative_intensity": null, "raman_active": true, "kinetic_energy": "F 54%, O 28%, S 16%"}, {"frequency_cm-1": 206, "symmetry": "Au (∥ b)", "relative_intensity": 11, "raman_active": false, "kinetic_energy": "Ni 61%, O 35%"}, {"frequency_cm-1": 218, "symmetry": "Bu (⊥ b)", "relative_intensity": 8, "raman_active": false, "kinetic_energy": "F 46%, Ni 45%"}, {"frequency_cm-1": 223, "symmetry": "Au (∥ b)", "relative_intensity": 0, "raman_active": false, "kinetic_energy": "Ni 45%, Na 22%, F 21%"}, {"frequency_cm-1": 232, "symmetry": "Bg", "relative_intensity": null, "raman_active": true, "kinetic_energy": "O 55%, S 24%, Na 18%", "motion": "shifts SO₄ groups"}, {"frequency_cm-1": 233, "symmetry": "Bu (⊥ b)", "relative_intensity": 10, "raman_active": false, "kinetic_energy": "O 34%, Ni 28%, S 18%"}, {"frequency_cm-1": 244, "symmetry": "Ag", "relative_intensity": null, "raman_active": true, "kinetic_energy": "O 54%, Na 32%"}, {"frequency_cm-1": 251, "symmetry": "Bg", "relative_intensity": null, "raman_active": true, "kinetic_energy": "O 95%", "motion": "turns SO₄ groups"}, {"frequency_cm-1": 259, "symmetry": "Au (∥ b)", "relative_intensity": 7, "raman_active": false, "kinetic_energy": "O 46%, Ni 41%"}, {"frequency_cm-1": 262, "symmetry": "Ag", "relative_intensity": null, "raman_active": true, "kinetic_energy": "O 54%, Na 27%"}, {"frequency_cm-1": 282, "symmetry": "Bu (⊥ b)", "relative_intensity": 2, "raman_active": false, "kinetic_energy": "O 88%", "motion": "turns SO₄ groups"}, {"frequency_cm-1": 320, "symmetry": "Au (∥ b)", "relative_intensity": 6, "raman_active": false, "kinetic_energy": "Na 53%, Ni 36%"}, {"frequency_cm-1": 377, "symmetry": "Ag", "relative_intensity": null, "raman_active": true, "kinetic_energy": "F 65%, Na 25%"}, {"frequency_cm-1": 431, "symmetry": "Au (∥ b)", "relative_intensity": 9, "raman_active": false, "kinetic_energy": "F 47%, Ni 27%, O 21%"}, {"frequency_cm-1": 434, "symmetry": "Ag", "relative_intensity": null, "raman_active": true, "kinetic_energy": "O 95%", "motion": "bends SO₄ groups"}, {"frequency_cm-1": 453, "symmetry": "Au (∥ b)", "relative_intensity": 0, "raman_active": false, "kinetic_energy": "O 84%", "motion": "bends SO₄ groups"}, {"frequency_cm-1": 487, "symmetry": "Ag", "relative_intensity": null, "raman_active": true, "kinetic_energy": "O 96%", "motion": "bends SO₄ groups"}, {"frequency_cm-1": 506, "symmetry": "Au (∥ b)", "relative_intensity": 0, "raman_active": false, "kinetic_energy": "O 92%", "motion": "bends SO₄ groups"}, {"frequency_cm-1": 513, "symmetry": "Bg", "relative_intensity": null, "raman_active": true, "kinetic_energy": "F 96%", "motion": "stretches Ni–F"}, {"frequency_cm-1": 556, "symmetry": "Bu (⊥ b)", "relative_intensity": 22, "raman_active": false, "kinetic_energy": "F 76%, Ni 24%", "motion": "stretches Ni–F"}, {"frequency_cm-1": 590, "symmetry": "Bu (⊥ b)", "relative_intensity": 8, "raman_active": false, "kinetic_energy": "O 73%, S 26%", "motion": "bends SO₄ groups"}, {"frequency_cm-1": 615, "symmetry": "Au (∥ b)", "relative_intensity": 5, "raman_active": false, "kinetic_energy": "O 76%, S 23%", "motion": "bends SO₄ groups"}, {"frequency_cm-1": 615, "symmetry": "Bg", "relative_intensity": null, "raman_active": true, "kinetic_energy": "O 81%, S 18%", "motion": "bends SO₄ groups"}, {"frequency_cm-1": 619, "symmetry": "Ag", "relative_intensity": null, "raman_active": true, "kinetic_energy": "O 77%, S 22%", "motion": "bends SO₄ groups"}, {"frequency_cm-1": 628, "symmetry": "Bg", "relative_intensity": null, "raman_active": true, "kinetic_energy": "O 77%, S 21%", "motion": "bends SO₄ groups"}, {"frequency_cm-1": 631, "symmetry": "Bu (⊥ b)", "relative_intensity": 4, "raman_active": false, "kinetic_energy": "O 78%, S 20%", "motion": "bends SO₄ groups"}, {"frequency_cm-1": 984, "symmetry": "Au (∥ b)", "relative_intensity": 2, "raman_active": false, "kinetic_energy": "O 99%", "motion": "stretches S–O symmetrically"}, {"frequency_cm-1": 988, "symmetry": "Ag", "relative_intensity": null, "raman_active": true, "kinetic_energy": "O 100%", "motion": "stretches S–O symmetrically"}, {"frequency_cm-1": 1080, "symmetry": "Bu (⊥ b)", "relative_intensity": 87, "raman_active": false, "kinetic_energy": "O 54%, S 45%", "motion": "stretches S–O antisymmetrically"}, {"frequency_cm-1": 1080, "symmetry": "Bg", "relative_intensity": null, "raman_active": true, "kinetic_energy": "O 54%, S 46%", "motion": "stretches S–O antisymmetrically"}, {"frequency_cm-1": 1080, "symmetry": "Ag", "relative_intensity": null, "raman_active": true, "kinetic_energy": "O 55%, S 45%", "motion": "stretches S–O antisymmetrically"}, {"frequency_cm-1": 1083, "symmetry": "Bu (⊥ b)", "relative_intensity": 92, "raman_active": false, "kinetic_energy": "O 58%, S 42%", "motion": "stretches S–O antisymmetrically"}, {"frequency_cm-1": 1096, "symmetry": "Au (∥ b)", "relative_intensity": 100, "raman_active": false, "kinetic_energy": "O 54%, S 46%", "motion": "stretches S–O antisymmetrically"}, {"frequency_cm-1": 1148, "symmetry": "Bg", "relative_intensity": null, "raman_active": true, "kinetic_energy": "O 55%, S 44%", "motion": "stretches S–O antisymmetrically"}]}, "ground_state": {"method": "r²SCAN+U", "program": "dft", "energy_above_hull_meV_per_atom": 0, "magnetic_order": "antiferromagnetic"}, "notes_on_the_results": {"notes": ["The second strongest line, at 1083 cm⁻¹, is 92% as strong as the strongest, so a small error could make them change places.", "The Born charges, as means over directions and each element's atoms, are 1.14 for Na, 2.27 for Ni, 3.68 for S, −1.50 for O and −1.07 for F. A line's dipole needn't follow from the mean Born charges, since their principal values run from 1.76 to 2.68 for Ni, from −2.63 to −0.90 for O and from −1.62 to −0.72 for F.", "The polar mode at 17 cm⁻¹ is so soft that a small error in the forces would move it far.", "The lowest vibration at Γ, at 17 cm⁻¹, is too near zero to tell whether the crystal would distort."]}, "run_times": {"this_property": ["r²SCAN+U finite-difference Γ-point phonons with their ground state (32 atoms, 24 k-points, spin-polarised): 5.8 min on 16 vCPUs (AMD EPYC).", "r²SCAN+U single point with Berry-phase polarisation, 25 runs (32 atoms, 48 k-points, spin-polarised): 12 to 40 s each on 16 vCPUs (AMD EPYC), summing to 13 min.", "HSE06 single point (32 atoms, 8 k-points, spin-polarised): 25 s on 16 vCPUs (AMD EPYC).", "HSE06 DFPT permittivity and Born charges with their ground state (32 atoms, 8 k-points, further k-points of its own for the field's response, spin-polarised): 4.4 min on 32 vCPUs (AMD EPYC).", "Together these used 7.5 vCPU-hours."]}}